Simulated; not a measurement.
{"formula": "IrO(PO4)", "space_group": "C2/c", "property": "magnetic moments under pressure", "method": {"name": "r²SCAN, from cells of slightly less and more volume with the shape and atoms relaxed, at 0 K", "program": "dft", "known_error": "In our tests of r²SCAN on three strongly magnetic metals, the net moment's fall with pressure was within 12% of the measured one in two of them, but three times too small in YFe₂, and in 29 crystals whose d ln m/d ln V was 1 or more, another meta-GGA found no magnetic order in half, and typically differed by a factor of two in the rest."}, "notes": ["The values leave out spin–orbit coupling.", "The remaining notes are on the crystal's structure and ground state.", "Without a U, r²SCAN can turn an insulating oxide or halide with moments into a metal.", "The magnetic orders were compared without spin–orbit coupling, which is strong on Ir, and can change which is lowest.", "r²SCAN can give a metal moments that are too large, or that the real one lacks, and can choose the wrong order."], "caution": "The crystal's structure or ground state is in some doubt; see the notes after the results.", "structure": {"cell": {"a": 6.583, "b": 8.065, "c": 7.004, "beta": 115.72}, "sites": [["Ir", "4a", 0, 0, 0], ["P", "4e", 0, 0.3251, 0.25], ["O", "4e", 0, 0.9208, 0.25], ["O", "8f", 0.1084, 0.2187, 0.1364], ["O", "8f", 0.1818, 0.437, 0.4115]], "relaxed_in": "r²SCAN", "starting_structure": "a calculated one from the Alexandria database"}, "values": {"log_moment_slope_with_log_volume": 0.41, "hydrostatic_bulk_modulus_GPa": 88.4}, "ground_state": {"method": "r²SCAN", "program": "dft", "energy_above_hull_meV_per_atom": 7, "magnetic_order": "ferromagnetic"}, "notes_on_the_results": {"notes": ["With 2% less and more volume (steps of 0.02 in ln V), and the shape and atoms relaxed, in the same magnetic order, the pressure changes by +1.80 and −1.73 GPa, which is a bulk modulus of 88.4 GPa. Each 1% of volume changes a by 0.43%, b by 0.41% and c by 0.30%, and the angles too.", "The integral of the spin density's size, which is 0.17 μB per atom, changes by −0.91% when squeezed and by +0.72% when stretched, so d ln m/d ln V is 0.41. The net moment changes by −0.010 and +0.008 μB per formula unit.", "The remaining notes are on the crystal's structure and ground state.", "By the formula's charges, its Ir has four 5d electrons, and in an octahedron spin–orbit coupling usually leaves such an ion with no moment (J = 0). So the real crystal may well have no moments on Ir, and no order of them. In our tests K₂OsBr₆ and Ba₂YIrO₆ kept their moments even with the coupling, though both are really non-magnetic (Warzanowski et al., doi:10.1103/PhysRevB.108.125120, 2023; and Hammerath et al., arXiv:1707.06027, 2017)."]}, "run_times": {"this_property": ["r²SCAN relaxation in a fixed cell, 7 runs (14 atoms, 528 k-points, spin-polarised): from 41 s (4 steps) to 75 s (5 steps) on 16 vCPUs (AMD EPYC), summing to 6.5 min."]}}